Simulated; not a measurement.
{"formula": "RbMnPuCl6", "space_group": "P-31c", "property": "orbital make-up of the electronic states", "method": {"name": "r²SCAN+U (U = 1.7 eV on Mn and 1 eV on Pu), with Löwdin's projections of the states", "program": "dft", "known_error": "We haven't tested it with a U on an f shell, and without a U another choice of orbitals often changes a share by 10 to 60% of itself, and typically moves a centre by 0.1 eV, or by 0.3 for an early metal's d and 0.7 for a metal's p."}, "notes": ["The DFT code projects the states on free atoms' orbitals, made orthogonal by Löwdin's method, and our own script averages over energy, so counts and shares are approximate.", "A shell's centre is the mean energy of the middle 80% of its filled states, over all its element's atoms, and its marks are the means around their 10% and 90% points. Its count includes its share of the bonds, so a formally empty shell has one too.", "Energies are from the valence-band top, and states are counted down to −12 eV, or −17 for Rb 4p, Pu 6d and Cl 3p. A shell may have gaps between its marks, so its centre is a mean and needn't be a level. Weight in a distant band can pull a mark far out, and the centre too.", "The U lowers the filled states of the shell that it acts on and raises the empty ones, so these figures depend on its size.", "In reality the 5f states of Pu are much changed by spin–orbit coupling and by correlation, which are left out, so their figures are only a rough guide.", "The shares of the highest filled and the lowest empty state are means over any states that are degenerate with them. Those within 0.3 eV can differ, since a flatter band nearby can outweigh that state.", "The rest of the states lies in shells that aren't named, such as most elements' outer s, or in no orbital, as between the atoms. Most metals' empty p shells aren't projected on, so their neighbours' counts and shares take in part of that weight.", "The d shell of Pu is wide enough to take in part of the neighbours' states, so its weight in the filled states can be too high.", "These states are calculated without spin–orbit coupling, which would split Rb 4p.", "The remaining notes are on the crystal's structure and ground state.", "In our tests on five chlorides and bromides, the gap in r²SCAN with a U was up to 1.5 eV too narrow.", "With spin–orbit coupling a gap in r²SCAN+U is usually too narrow, so it needn't be nearer the real one than the gap without.", "r²SCAN+U can choose the wrong magnetic order, or give one to a crystal that really has none."], "caution": "The crystal's structure or ground state is in some doubt; see the notes after the results.", "structure": {"cell": {"a": 6.913, "c": 14.297}, "sites": [["Rb", "2b", 0, 0, 0], ["Mn", "2c", "1/3", "2/3", 0.25], ["Pu", "2d", "2/3", "1/3", 0.25], ["Cl", "12i", 0.0195, 0.3796, 0.1459]], "relaxed_in": "r²SCAN+U (U = 1.7 eV on Mn and 1 eV on Pu)", "starting_structure": "a calculated one from the Alexandria database"}, "values": {"filled_shells": {"Rb 4p": {"electrons_per_atom": 6.0, "centre_eV": -9.95, "lower_mark_eV": -10.0, "upper_mark_eV": -9.9}, "Mn 3d": {"electrons_per_atom": 5.2, "centre_eV": -3.38, "lower_mark_eV": -4.4, "upper_mark_eV": -1.2}, "Pu 6d": {"electrons_per_atom": 1.7, "centre_eV": null, "lower_mark_eV": null, "upper_mark_eV": -2.4}, "Pu 5f": {"electrons_per_atom": 5.2, "centre_eV": -0.55, "lower_mark_eV": -2.2, "upper_mark_eV": 0.0}, "Cl 3p": {"electrons_per_atom": 5.5, "centre_eV": -2.78, "lower_mark_eV": -4.0, "upper_mark_eV": -1.8}}, "shares_within_0.3_eV_of_the_valence_band_top_percent": {"Pu 5f": 92, "Cl 3p": 7, "the rest": 1}, "shares_within_0.3_eV_of_the_conduction_band_bottom_percent": {"Pu 5f": 92, "Cl 3p": 6, "the rest": 1}, "shares_of_the_highest_filled_state_percent": {"Pu 5f": 98, "Cl 3p": 2, "the rest": 1}, "shares_of_the_lowest_empty_state_percent": {"Pu 5f": 93, "Cl 3p": 4, "Mn 3d": 1, "Pu 6d": 1, "the rest": 1}}, "ground_state": {"method": "r²SCAN+U", "program": "dft", "energy_above_hull_meV_per_atom": 22, "magnetic_order": "antiferromagnetic"}, "notes_on_the_results": {"notes": ["Part of Pu 6d lies far down, among the s bands, which pull its lower mark down to −15.0 eV, and can pull its centre too, which comes out at −6.03 eV, so neither is given as a value.", "The highest energy at which Rb 4p holds most of the states is −9.87 eV, and the next band begins 5.25 eV above that.", "The remaining notes are on the crystal's structure and ground state.", "The ground state's moments on plutonium are the spins alone, without the orbital moments that spin–orbit coupling brings. The real moments on plutonium, and their order, may be quite different, or they may vanish.", "An order of the f orbitals shifts atoms by up to 0.02 Å, which is averaged out in the structure that is given.", "The electrons with a U may settle in several states, and this is the lowest that a search found in this cell."]}, "run_times": {"this_property": ["r²SCAN+U single point with density of states (18 atoms, 75 k-points, 400-point k-mesh for the density of states, spin-polarised): 3.5 min on 16 vCPUs (AMD EPYC)."]}}